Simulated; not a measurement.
{"formula": "Ba5B4O10F2", "space_group": "C2/c", "property": "surface energy and band edges", "of": {"face": "(0 0 1)", "termination": "2 O, with B at 0.37 Å and O at 0.82 Å beneath it as cut"}, "method": {"name": "r²SCAN on a slab, with HSE06 for the band edges that are marked so", "program": "dft", "known_error": "In our tests on ten faces, ionisation energies were on average 0.4 eV off in HSE06 and 0.8 in r²SCAN, and up to 1.1 and 1.7 too low (MgO), and seven faces' affinities 0.3 and 0.4 eV off on average, and up to 0.9 and 1.2; the surface energy is untested."}, "notes": ["The band edges are the crystal's own, and leave out the face's states in the gap.", "The cut isn't flat, but goes round some atoms.", "The cut breaks 19.0 Ba–O (2.67 to 3.11 Å) and 2.7 Ba–F (2.64 Å) bonds per nm², for the two new faces together.", "The slab is bare and stoichiometric. A learned potential (PET-OMat) chose its cut and starting positions, from which r²SCAN relaxed it, with its middle held. A reconstruction may have been missed.", "The remaining notes are on the crystal's structure and ground state.", "The gap in r²SCAN is typically 20 to 30% too narrow, by our tests."], "caution": "Some of these results are doubtful; see the notes after them.", "structure": {"cell": {"a": 20.719, "b": 7.129, "c": 8.594, "beta": 95.05}, "sites": [["Ba", "4e", 0, 0.0537, 0.25], ["Ba", "8f", 0.0851, 0.3838, 0.607], ["Ba", "8f", 0.1998, 0.1127, 0.3065], ["B", "8f", 0.0943, 0.1828, 0.994], ["B", "8f", 0.1882, 0.3685, 0.9155], ["O", "8f", 0.0417, 0.2681, 0.9186], ["O", "8f", 0.0958, -0.0008, 0.54], ["O", "8f", 0.1503, 0.2983, 0.0346], ["O", "8f", 0.187, 0.2637, 0.7833], ["O", "8f", 0.2204, 0.469, 0.4414], ["F", "8f", 0.0805, 0.3235, 0.3033]], "relaxed_in": "r²SCAN", "starting_structure": "a measured one from the Crystallography Open Database", "slab": {"atoms": 126, "thickness_A": 25.7, "surface_cell": {"a": 7.13, "b": 10.96, "gamma": 71.0}}}, "values": {"surface_energy_J_per_m2": 0.7, "ionisation_energy_eV": 5.69, "electron_affinity_eV": 0.4, "ionisation_energy_hse06_eV": 6.52, "electron_affinity_hse06_eV": 0.18, "gap_at_face_eV": 4.16, "filled_surface_states_above_valence_top_eV": 0.47, "empty_surface_states_below_conduction_bottom_eV": 0.65, "tensile_surface_stress_averaged_over_directions_N_per_m": -0.3, "outer_atoms_move_out_from_slab_middle_A": {"O": {"least": -0.95, "greatest": -0.65}}}, "ground_state": {"method": "r²SCAN", "program": "dft", "energy_above_hull_meV_per_atom": 0, "magnetic_order": "none"}, "notes_on_the_results": {"notes": ["Relaxing forms new Ba–F bonds of 2.55 Å in place of severed ones.", "It moves F atoms by up to 2.1 Å, so the values are of a face that has rearranged, and may no longer end as it was cut.", "The lowest of the face's empty states lies only 1.06 eV under the vacuum level, and so may reach well outside the face."]}, "run_times": {"this_property": ["The learned potential PET-OMat, first guess at the structure, which DFT may not use (42 atoms): 11 s on 4 vCPUs (Intel Xeon).", "The learned potential PET-OMat, screening and relaxations of candidate slabs, 5 runs: from 2.1 min (at most 128 atoms, 1 face) to 18 min (at most 128 atoms, 13 faces) on 16 vCPUs, summing to 34 min.", "r²SCAN relaxation in a fixed cell, 6 runs (cell with vacuum): from 38 s (84 atoms, 6 k-points, 11 steps) to 3.3 min (210 atoms, 3 k-points, 10 steps) on 16 vCPUs, summing to 8.2 min.", "r²SCAN single point, 10 runs: from 6 s (42 atoms, 3×3×3 k-mesh) to 52 s (210 atoms, 3 k-points, cell with vacuum) on 16 vCPUs, summing to 3.9 min.", "r²SCAN single point, 2 runs (42 atoms, 18 k-points): 31 to 58 s each on 4 vCPUs (Intel Xeon).", "r²SCAN single point with band energies, 3 runs (cell with vacuum): from 60 s (84 atoms, 9 k-points, bands at 20 k-points) to 3.3 min (210 atoms, 3 k-points, bands at 10 k-points) on 16 vCPUs (AMD EPYC), summing to 5.8 min.", "r²SCAN single point with band energies (42 atoms, 15 k-points, bands at 1 k-point): 43 s on 4 vCPUs (Intel Xeon).", "HSE06 single point with band energies (42 atoms, 15 k-points, bands at 1 k-point): 37 s on 16 vCPUs (AMD EPYC).", "HSE06 single point, 3 runs (cell with vacuum): from 29 s (42 atoms, 4 k-points) to 2.5 min (126 atoms, 2 k-points) on 16 vCPUs (AMD EPYC), summing to 4.5 min.", "Together these used 15 vCPU-hours.", "These runs were for 3 cuts of its faces together."]}}